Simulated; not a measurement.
{"step": "SiFCH3* → CH3* + SiF*", "face": "NiSi(010)", "about": "Part of a network of reactions for the thermal atomic layer deposition of NiSi on itself. The slab was cut from the crystal at rev-vdW-DF2's lattice (a = 5.156, b = 3.364, c = 5.600 Å), and is 6.7 Å thick, with its lowest 40% of atoms held and Ni and Si outermost. In rev-vdW-DF2 its surface energy is 16% above that of the lowest face that was tried, (111), at chemical potentials midway between those of the film's equilibria with its two neighbouring solids. In rev-vdW-DF2's tests of this slab with Cl, CO and an adatom, a finer k-mesh than the energies' moved an energy of adsorption by up to 0.01 eV (0.9%), a wider cell (where the site was the same) by 0.05 eV (3.9%), and more held layers by 0.03 eV (2.3%), where the percentages are of those energies' mean size. Large adsorbates in the wide cell also shift the top atoms sideways, by up to 0.5 Å, which those tests don't cover. ", "method": "Plane-wave PAW DFT in our DFT code. rev-vdW-DF2 made the structures and vibrations, from starts that learned potentials proposed, and r²SCAN+rVV10, optB88-vdW and RPBE are single points on those structures. optB88-vdW is close kin to rev-vdW-DF2, so their agreement shows little, and RPBE has no dispersion, so it binds large fragments too weakly. A star marks what is adsorbed. Each fragment is alone in its cell on a clean face, where a film that grows is crowded and rough. Energies are electronic, with no zero-point energy unless they say so. The slab is Ni40Si40, with its lowest 32 atoms held, in a cell of 1.16 nm² by 22.5 Å, with a dipole correction. Its k-mesh is 2×2 shifted for structures and 3×3 shifted for energies, which are extrapolated from a Gaussian smearing of 0.2 eV. Each energy had a search for lower electronic states. rev-vdW-DF2's also tested for a magnet, and the other methods have spin only where it found one. Wavenumbers are with the slab held still, so by the reduced mass the stretch of a bond to one of its atoms is too low, by up to about half where that atom is much the lighter. Reactants and products are each at their lowest found, and apart, from runs that aren't among those timed here. Atoms count as bonded within 1.22 times the sum of their covalent radii plus 0.1 Å, and hollows of different stacking aren't told apart.", "search": "The learned potential PET-MAD began 18 scans and 40 guesses with the bonds half made, and refined the lowest, which it also tried at 24 other places. Another learned potential climbed from 32 copies of the lowest tops. DFT tried 4 of the lowest paths, and a lower one may exist. Moves between sites and conformers are taken to be faster than the step. One calculator jumped between all these structures, which is the likely cause of any warning on its trajectory's energy.", "known_errors": ["Against 15 barriers of small molecules on Ru, Rh, Ir and NiAl, derived from measurements (three are those of functionals that match molecular beams, one of them RPBE), the mean absolute error was 0.41 eV (46% of the mean size) in rev-vdW-DF2, 0.50 (55%) in r²SCAN+rVV10, 0.35 (39%) in optB88-vdW and 0.16 (18%) in RPBE. On average rev-vdW-DF2 put the 7 from the gas 0.56 eV (77%) too low, the 5 splittings on the surface 0.29 eV (31%) too low and the 3 recombinations 0.28 eV (22%) too high. In rev-vdW-DF2, 29 differences between them of over 0.2 eV (0.87 on average) were 58% off, and 86% had the right sign. So rev-vdW-DF2 missed our pass mark (0.2 eV and 25%, with differences under 50% off and 85% right in sign). RPBE met it. Trends between faces are barely tested. No measured case had a halogen, a precursor or a large ligand, or was on Mo or a silicide.", "A random 162 steps were searched again on PET-MAD alone, about three times as hard and from another seed. In rev-vdW-DF2 its top was over 0.1 eV lower (about 14% of a typical barrier) in 24, and that much higher in 11. Only 10 of the lower ones were converged saddles that lead to the products, and those were at most 0.5 eV lower.", "As a test of the program alone, VASP made r²SCAN+rVV10 single points on the same structures for 1099 steps of smaller fragments without spin. Its barriers differed from our DFT code's by a mean 0.004 eV (0.6% of their mean size), and by at most 0.03."], "outcome": "The top is a saddle that was converged on DFT's forces, with a negative curvature along its mode. DFT relaxations from its two sides gave the structures before and after it. Those could stop at 0.05 eV/Å, so either may be a shelf and no true minimum.", "top_above_the_reactants_eV": {"rev-vdW-DF2": 0.56, "r²SCAN+rVV10": 0.54, "optB88-vdW": 0.67, "RPBE": 0.74, "range": "0.20 eV, 32% of their mean size (0.13 eV without RPBE)"}, "reaction_energy_eV": {"rev-vdW-DF2": -0.39, "r²SCAN+rVV10": -0.41, "optB88-vdW": -0.31, "RPBE": -0.3, "range": "0.11 eV, 31% of their mean size (0.10 eV without RPBE)", "signs": "agree"}, "rates": {"about": "By transition-state theory, at kT/h over the highest in free energy of the top and the two sides, with no tunnelling, diffusion or count of equivalent paths. Where two fragments meet, a constant is per site, and is to be multiplied by both coverages. The adsorbate's atoms vibrate harmonically on a rigid slab, with imaginary modes and those under 50 cm⁻¹ raised to that, which understates the entropy of what is loosely bound.", "°C": [200, 300, 400], "forward": {"rev-vdW-DF2_zero_point_change_to_the_top_eV": -0.03, "rev-vdW-DF2_prefactor_over_the_top_at_300_°C_per_s": "1.1e+12", "log10_rate_constant_per_s": {"rev-vdW-DF2": [6.5, 7.4, 8.1], "r²SCAN+rVV10": [6.6, 7.6, 8.3], "optB88-vdW": [5.3, 6.5, 7.3], "RPBE": [4.5, 5.8, 6.7], "range": [2.1, 1.8, 1.6], "range_without_RPBE": [1.3, 1.1, 1.0]}}, "backward": {"rev-vdW-DF2_zero_point_change_to_the_top_eV": -0.02, "rev-vdW-DF2_prefactor_over_the_top_at_300_°C_per_s": "2.4e+12", "log10_rate_constant_per_s": {"rev-vdW-DF2": [2.5, 4.2, 5.5], "r²SCAN+rVV10": [2.5, 4.2, 5.5], "optB88-vdW": [2.2, 4.0, 5.2], "RPBE": [1.5, 3.4, 4.8], "range": [1.0, 0.8, 0.7], "range_without_RPBE": [0.3, 0.2, 0.3]}}}, "in_rev-vdW-DF2": {"apart": {"SiFCH3*": "Si to 2 Si", "CH3*": "C to 1 Si", "SiF*": "Si to 2 Ni and 2 Si"}, "along_the_path": {"before": {"eV_against_the_top_on_the_structures_mesh": -0.35, "parting_C1–Si5_Å": 1.89, "bonded": "Si to 1 Ni and 2 Si"}, "top": {"eV_against_the_top_on_the_structures_mesh": 0.0, "parting_C1–Si5_Å": 2.06, "bonded": "C to 1 Si; Si to 1 Ni and 2 Si"}, "after": {"eV_against_the_top_on_the_structures_mesh": -1.02, "parting_C1–Si5_Å": 3.48, "bonded": "C to 1 Si; Si to 2 Ni and 2 Si"}}, "at_the_top": {"bonds_to_the_slab_Å": {"C1–Si(s)": [2.3], "Si5–Ni(s)": [2.26], "Si5–Si(s)": [2.35, 2.5]}, "own_bonds_Å": {"C1–H2": 1.11, "C1–H3": 1.1, "C1–H4": 1.11, "C1–Si5": 2.06, "Si5–F6": 1.63}, "bader_charge_e": -0.09, "bader_charges_e": {"C1": -0.76, "H2": 0.08, "H3": 0.04, "H4": 0.03, "Si5": 1.37, "F6": -0.87}, "work_function_eV": {"clean": 5.01, "with_it": 4.91}, "d_band_centre_of_the_bonded_atoms_when_clean_eV": -1.77, "largest_move_of_a_slab_atom_Å": 0.13, "wavenumbers_cm-1": "94i 108 121 130 204 215 319 344 422 614 706 804 1214 1346 1366 2854 2922 3010", "structure_Å": "C1 0.00 0.00 2.04; H2 -0.39 0.22 3.05; H3 1.10 -0.03 2.04; H4 -0.35 -1.04 1.89; Si5 -0.65 1.85 1.42; F6 -0.86 2.51 2.89; Si(s) -1.01 -0.17 -0.02; Si(s) 1.16 2.53 0.08; Ni(s) -2.37 1.61 -0.03"}}, "run_times": ["a search for a fragment's poses with the learned potential PET-MAD (86 atoms): 497 s on 16 vCPUs (AMD EPYC).", "a search for a step's saddles with the learned potential PET-MAD (86 atoms): 1,470 s on 16 vCPUs (AMD EPYC).", "rev-vdW-DF2 search for a saddle and its ends in our DFT code, with the learned potential PET-MAD choosing the steps (86 atoms): 3,345 s on 16 vCPUs (Intel Xeon).", "rev-vdW-DF2 relaxation of a slab in our DFT code (80 atoms): 40 s on 16 vCPUs (Intel Xeon).", "rev-vdW-DF2 single point on a slab in our DFT code, with a search for lower electronic states, 3 runs (80 to 86 atoms): 25 to 402 s each on 16 vCPUs (AMD EPYC, Intel Xeon).", "r²SCAN+rVV10 single point on a slab in our DFT code, with a search for lower electronic states, 2 runs (80 to 86 atoms): 226 to 243 s each on 16 vCPUs (Intel Xeon).", "optB88-vdW single point on a slab in our DFT code, with a search for lower electronic states, 2 runs (80 to 86 atoms): 46 to 48 s each on 16 vCPUs (AMD EPYC, Intel Xeon).", "RPBE single point on a slab in our DFT code, with a search for lower electronic states, 2 runs (80 to 86 atoms): 28 to 46 s each on 16 vCPUs (AMD EPYC).", "searches for saddles and their ends with a learned potential, and not DFT (86 atoms): 13 s on one shared H100.", "rev-vdW-DF2 force constants of an adsorbate by finite differences in our DFT code (86 atoms): 1,259 s on 16 vCPUs (Intel Xeon)."]}